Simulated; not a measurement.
{"formula": "Rb2KIrF6", "space_group": "C2/m", "property": "Mössbauer parameters", "of": {"nucleus": "193Ir"}, "method": {"name": "r²SCAN", "program": "dft", "known_error": "These runs use's own PAW data, which differ from the ground state's."}, "notes": ["Spin–orbit coupling is left out, which can move the gradients at and beside Ir. In our tests it moved some heavy elements' by next to nothing, and Bi's in Bi₂Se₃ by over half.", "The remaining notes are on the crystal's structure and ground state.", "In our tests on compounds of Rh, Ir, Pd, Pt or Au with oxygen or a halogen, the gap in r²SCAN was typically 30 to 50% narrower than HSE06's, which may itself be too wide.", "With spin–orbit coupling a gap in r²SCAN is usually too narrow, so it needn't be nearer the real one than the gap without."], "structure": {"cell": {"a": 10.83, "b": 6.196, "c": 6.465, "beta": 124.76}, "sites": [["Rb", "4i", 0.2436, 0, 0.7399], ["K", "2a", 0, 0, 0], ["Ir", "2d", 0, 0.5, 0.5], ["F", "4i", 0.2801, 0, 0.2148], ["F", "8j", 0.0357, 0.2729, 0.3165]], "relaxed_in": "r²SCAN", "starting_structure": "a calculated one from the Open Quantum Materials Database"}, "values": {"sites": {"Ir": {"isomer_shift_mm_per_s": -3.07, "quadrupole_splitting_mm_per_s": 0.1, "Vzz_1e21_V_per_m2": 0.64, "asymmetry": 0.38, "Vzz_axis": "at 51° to its shortest bond (to F)"}}}, "ground_state": {"method": "r²SCAN", "program": "dft", "energy_above_hull_meV_per_atom": 0, "magnetic_order": "none"}, "notes_on_the_results": {"notes": ["The parameters are for atoms at rest. Velocities are for the γ ray of 73 keV. The splitting has the sign of eQVzz, for the ground level's tabulated quadrupole moment Q of +751 mb (Stone, IAEA, INDC(NDS)-0833, 2021).", "By Löwdin's projections in the DFT code, Ir's d orbitals hold 7.16 electrons, and dxy + dx²−y² − (dxz + dyz)/2 − dz² is +0.05, with z along the axis of Vzz. These counts move charge from anions to cations, so they compare only between sites with like neighbours, and to about 0.03 electron. A positive imbalance makes Vzz more positive, but uneven p orbitals, which aren't counted, often outweigh it.", "The isomer shift is against Ir metal, from the density at the nucleus by a straight line that is fitted to the measured shifts of 7 sites. So few sites make the known error itself unsure, and five of them are complex ions, which we calculated in salts of our own choice.", "The remaining notes are on the crystal's structure and ground state.", "The crystal's relaxation began in space group P-1 with 10 atoms in the primitive cell, and ended within 0.03 Å of the higher symmetry of space group C2/m."]}, "run_times": {"this_property": ["r²SCAN single point with electric field gradients (10 atoms, 6×6×6 k-mesh): 18 s on 4 vCPUs (Intel Xeon).", "r²SCAN single point (10 atoms, 6×6×6 k-mesh): 5 s on 16 vCPUs (AMD EPYC).", "Together these used 2.5 vCPU-minutes."]}}